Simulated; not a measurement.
{"formula": "Gd4B4O11F2", "space_group": "C2/c", "property": "altermagnetism and spin splitting", "method": {"name": "r²SCAN", "program": "dft", "known_error": "Its classing of a given order agreed with a second analysis for all 137 antiferromagnets in our tests, so it is as sure as the calculated order and structure."}, "notes": ["These values belong to the calculated collinear order, which may well not be the real one, and another order would have others.", "The remaining notes are on the crystal's structure and ground state.", "The gap in r²SCAN is typically 20 to 30% too narrow, by our tests.", "r²SCAN can choose the wrong magnetic order, or give one to a crystal that really has none."], "caution": "Some of these results are doubtful; see the notes after them.", "structure": {"cell": {"a": 13.598, "b": 4.638, "c": 13.734, "beta": 91.19}, "sites": [["Gd", "8f", 0.0591, 0.0208, 0.3705], ["Gd", "8f", 0.2202, 0.0181, 0.13], ["B", "8f", 0.0931, 0.4767, 0.214], ["B", "8f", 0.0955, 0.454, 0.5247], ["O", "4e", 0, 0.3467, 0.25], ["O", "8f", 0.0796, 0.1648, 0.535], ["O", "8f", 0.0877, 0.3686, 0.1057], ["O", "8f", 0.0989, 0.2206, 0.7246], ["O", "8f", 0.1144, 0.4402, 0.9343], ["O", "8f", 0.1742, 0.3153, 0.257], ["F", "8f", 0.2305, 0.0247, 0.4232]], "relaxed_in": "r²SCAN", "starting_structure": "a calculated one from the Materials Project"}, "values": {"is_altermagnet": false, "largest_spin_moment_within_a_sphere_μB": 6.89, "best_other_order_less_best_altermagnet_meV_per_magnetic_atom": -0.1}, "ground_state": {"method": "r²SCAN", "program": "dft", "energy_above_hull_meV_per_atom": 16, "magnetic_order": "antiferromagnetic", "kind_of_order_is_decided_in_this_method": false}, "notes_on_the_results": {"notes": ["In the calculated order, spins are opposed in all of the Gd1–Gd1 pairs at 3.65 Å and in all of the Gd1–Gd2 pairs at 3.79 Å. An element's sites are numbered as they come in the structure. The real crystal's pattern can be another.", "It isn't an altermagnet, since an inversion takes one spin's atoms to the other's, which makes the two spins' bands the same at every k-point. Of the orders that were searched, the best altermagnet lies within 0.5 meV per Gd of it, which is too close to rank. That compares the best order of each sort on the structure and k-points of the search's rougher runs, and so leaves out what each gains by relaxing.", "The remaining notes are on the crystal's structure and ground state.", "The magnetic order is undecided, since the lowest states are too close to rank with confidence.", "The gap depends on the order: in r²SCAN and on the same k-points, another state, with a net moment of 7.0 μB per formula unit, has a gap that is 0.06 eV narrower."]}}